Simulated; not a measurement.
{"formula": "BaCe2Se3", "space_group": "P-3m1", "property": "band gap", "method": {"name": "HSE06, without phonons or spin–orbit coupling", "program": "dft", "known_error": "In our tests HSE06 left no gap in two magnets that are measured to have one of about 1 eV or more."}, "notes": ["The calculation keeps the crystal's symmetry, so it could miss a gap that needs orbitals or charges to order, or atoms to pair.", "The remaining notes are on the crystal's structure and ground state.", "r²SCAN leaves the 4f electron of trivalent Ce at the Fermi level, which can make an insulator a metal. A partly filled 4f shell has several states in r²SCAN, and a calculation can end in one that is up to 0.1 eV per atom above the lowest.", "r²SCAN+rVV10 can give a metal moments that are too large, or that the real one lacks, and can choose the wrong order."], "values": {"band_gap_eV": 0.0}, "structure": {"cell": {"a": 4.345, "c": 10.869}, "sites": [["Ba", "1a", 0, 0, 0], ["Ce", "2d", "1/3", "2/3", 0.346], ["Se", "1b", 0, 0, 0.5], ["Se", "2d", "1/3", "2/3", 0.8118]], "relaxed_in": "r²SCAN+rVV10", "starting_structure": "a calculated one from the Open Quantum Materials Database"}, "ground_state": {"method": "r²SCAN+rVV10", "program": "dft", "energy_above_hull_meV_per_atom": 21, "band_gap_eV": 0.0, "magnetic_order": "antiferromagnetic"}, "run_times": {"this_property": ["HSE06 single point with band energies (12 atoms, 36 k-points, bands at 13 k-points, spin-polarised): 34 min on 16 vCPUs (Intel Xeon).", "HSE06 single point with band energies (12 atoms, 36 k-points, bands at 13 k-points, spin-polarised): 76 min on 32 vCPUs (Intel Xeon).", "PBEsol+U single point, 2 runs (12 atoms, 8 k-points, spin-polarised): 32 s to 5.3 min each on 4 vCPUs (Intel Xeon).", "PBEsol+U search for the lowest filling of the orbitals (12 atoms, 8 k-points, spin-polarised, light settings): 1.8 min on 4 vCPUs (Intel Xeon).", "Together these used 50 vCPU-hours."]}}